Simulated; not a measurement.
{"formula": "Nd2(HPO3)3·H2O", "space_group": "P2_1/c", "property": "band gap under pressure", "method": {"name": "r²SCAN, from cells of slightly less and more volume with the shape and atoms relaxed, at 0 K", "program": "our DFT code", "known_error": "In our tests of r²SCAN on nine mostly stiff crystals without moments, the gap's dE/d ln V was on average 1.0 eV from the measured one and its dE/dP 7 meV per GPa, though a soft crystal's error per GPa can be many times that; none of those tests used our PAW files with 4f in the core."}, "notes": ["With 4f held in the core, the band edges are those of the other electrons, and the real crystal may have a 4f level between them.", "The remaining notes are on the crystal's structure and ground state.", "Nd is calculated as trivalent, with its 4f electrons held in the core, so their moment and levels are left out. Its PAW file is pslibrary's, regenerated with an added f projector that was set by agreement with VASP.", "The gap in r²SCAN is usually too narrow, but the 4f levels that are left out, above all Pr's and Tb's, can really lie inside a wide gap, and make the real one narrower still."], "values": {"gap_slope_with_pressure_meV_per_GPa": 25.2, "gap_slope_with_log_volume_eV": -1.34, "least_direct_gap_slope_with_log_volume_eV": -1.31, "hydrostatic_bulk_modulus_GPa": 53.4}, "structure": {"cell": {"a": 9.567, "b": 8.002, "c": 13.512, "beta": 113.47}, "sites": [["Nd", "4e", 0.0906, 0.212, 0.4623], ["Nd", "4e", 0.3162, 0.0799, 0.2675], ["H", "4e", 0.1461, 0.7441, 0.3335], ["H", "4e", 0.2787, 0.0726, 0.8307], ["H", "4e", 0.3055, 0.7291, 0.5207], ["H", "4e", 0.3614, 0.0319, 0.7517], ["H", "4e", 0.4981, 0.1079, 0.0208], ["P", "4e", 0.045, 0.6154, 0.3288], ["P", "4e", 0.2681, 0.6956, 0.1003], ["P", "4e", 0.4448, 0.2498, 0.0547], ["O", "4e", 0.0573, 0.17, 0.1142], ["O", "4e", 0.0614, 0.0876, 0.2903], ["O", "4e", 0.1395, 0.0381, 0.8805], ["O", "4e", 0.1438, 0.5634, 0.045], ["O", "4e", 0.1919, 0.6707, 0.6437], ["O", "4e", 0.3352, 0.1898, 0.1058], ["O", "4e", 0.3456, 0.118, 0.7979], ["O", "4e", 0.3424, 0.1543, 0.4528], ["O", "4e", 0.4129, 0.6184, 0.1815], ["O", "4e", 0.4171, 0.6584, 0.8696]], "relaxed_in": "r²SCAN", "starting_structure": "a measured one from the Crystallography Open Database"}, "ground_state": {"method": "r²SCAN", "program": "our DFT code", "energy_above_hull_meV_per_atom": 27, "band_gap_eV": 6.29, "magnetic_order_without_4f_moments": "none"}, "notes_on_the_results": {"notes": ["With 2% less and more volume (steps of 0.02 in ln V), and the shape and atoms relaxed, the pressure changes by +1.12 and −1.01 GPa, which is a bulk modulus of 53.4 GPa. Each 1% of volume changes a by 0.31%, b by 0.57% and c by 0.13%, and the angles too.", "The r²SCAN gap changes by +25 meV when squeezed and by −29 meV when stretched, so dE/d ln V is −1.34 eV and dE/dP is 25.2 meV per GPa.", "The least direct gap changes by +27 meV when squeezed and by −26 meV when stretched, so its dE/d ln V is −1.31 eV and its dE/dP is 24.6 meV per GPa."]}, "run_times": {"this_property": ["Our DFT code, r²SCAN relaxation in a fixed cell, 7 runs (80 atoms, 40 k-points): from 61 s (4 steps) to 3.7 min (7 steps) on 16 vCPUs (Intel Xeon), summing to 15 min.", "Our DFT code, r²SCAN single point with band energies, 3 runs (80 atoms, 12 k-points, bands at 25 k-points): 15 to 41 s each on 16 vCPUs, summing to 91 s.", "Together these used 4.3 vCPU-hours."]}}